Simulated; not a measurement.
{"formula": "CaB2S4", "space_group": "Cccm", "property": "electronic permittivity and Born charges", "method": {"name": "HSE06 perturbation theory, with the ions held, on the structure from r²SCAN", "program": "dft", "known_error": "In our tests of HSE06 on 19 crystals without moments, the electronic permittivity was typically 2% from the measured one, and at worst 35% too low."}, "notes": ["The indices and the reflectance, at normal incidence, hold well below the gap and above the vibrations, and the polarisability is by Clausius and Mossotti's relation. A single permittivity is a mean over directions, and the single index and the reflectance follow from the mean electronic permittivity. The principal indices are listed lowest first, and the birefringence is their spread.", "Tensors have x along a and y in the plane of a and b, and a Born tensor is that of the atom at its site's listed position, with a row for each direction of the field. An element's sites are numbered in the structure's order.", "The structure's stability wasn't tested in HSE06.", "The remaining notes are on the crystal's structure and ground state.", "The gap in r²SCAN is typically 20 to 30% too narrow, by our tests."], "caution": "Some of these results are doubtful; see the notes after them.", "structure": {"cell": {"a": 5.179, "b": 9.852, "c": 9.879}, "sites": [["Ca", "4a", 0, 0, 0.25], ["B", "8l", 0.0004, 0.2549, 0], ["S", "8k", 0.25, 0.25, 0.1454], ["S", "8l", 0.2427, 0.8955, 0]], "relaxed_in": "r²SCAN", "starting_structure": "a guess, made by putting other elements into another crystal's structure, and relaxing or resizing it with learned potentials"}, "values": {"electronic_permittivity": 4.79, "refractive_index": 2.19, "principal_refractive_indices": [2.116, 2.117, 2.325], "birefringence": 0.209, "reflectance_below_the_gap": 0.139, "electronic_polarisability_Å3_per_formula_unit": 16.8, "electronic_permittivity_tensor": [[5.41, 0, 0], [0, 4.48, 0], [0, 0, 4.48]], "born_charges_e": [{"site": "Ca", "mean": 2.53, "tensor": [[1.89, 0, 0], [0, 2.84, 0], [0, 0, 2.85]]}, {"site": "B", "mean": 1.68, "tensor": [[2.86, -0.2, 0], [-0.04, 1.1, 0], [0, 0, 1.1]]}, {"site": "S1", "mean": -1.48, "tensor": [[-1.91, -0.28, 0], [-0.22, -1.05, 0], [0, 0, -1.47]]}, {"site": "S2", "mean": -1.47, "tensor": [[-1.89, 0.23, 0], [0.21, -1.48, 0], [0, 0, -1.05]]}]}, "ground_state": {"method": "r²SCAN", "program": "dft", "energy_above_hull_meV_per_atom": 0, "magnetic_order": "none"}, "notes_on_the_results": {"notes": ["Those differ slightly, which adds to the error of any difference between the runs, and can by itself fail a check.", "The field's k-mesh was a little too coarse. So HSE06's response is corrected by two thirds of the change that r²SCAN shows from that mesh to a converged one, since HSE06's electronic permittivity changed by about that share in our tests. Uncorrected, the mean electronic permittivity is 4.70."]}, "run_times": {"this_property": ["HSE06 single point (14 atoms, 16 k-points): 13 s on 16 vCPUs (Intel Xeon).", "HSE06 DFPT permittivity and Born charges with their ground state (14 atoms, 16 k-points): 6.6 min on 16 vCPUs (AMD EPYC).", "r²SCAN DFPT permittivity and Born charges with their ground state (14 atoms, 16 k-points): 89 s on 4 vCPUs (Intel Xeon).", "r²SCAN DFPT permittivity and Born charges with their ground state (14 atoms, 81 k-points, further k-points of its own for the field's response): 16 s on 16 vCPUs (AMD EPYC).", "Together these used 2.0 vCPU-hours."]}}